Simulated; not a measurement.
{"formula": "Li2Pb2NpO6", "space_group": "P-3", "property": "Bader charges", "method": {"name": "r²SCAN+rVV10, with Bader's analysis of the density", "program": "our DFT code", "known_error": "In our tests on over 100 crystals, our DFT code's and VASP's mean charges of an element differed by 0.01 e in the median, and by about 0.3 e at most, in perchlorates, where our DFT code's match a calculation with all the electrons."}, "notes": ["A Bader charge is not an oxidation state: in a salt it's usually smaller, and in an alloy it also counts how the atoms share the space.", "Our own script averages the atoms' charges, and gives any maximum of the density on a bond between two like atoms of a non-metal or metalloid to those atoms.", "The values leave out spin–orbit coupling.", "The remaining notes are on the crystal's structure and ground state.", "A partly filled 5f shell has several states in r²SCAN, and a calculation can end in one that is up to 0.1 eV per atom above the lowest, with another gap and another ranking of the magnetic orders.", "The ground state's moments on neptunium are the spins alone, without the orbital moments that spin–orbit coupling brings. The real moments on neptunium, and their order, may be quite different, or they may vanish.", "r²SCAN puts the filled 5f levels of neptunium too high and the empty ones too low, so the real gap may be much wider than r²SCAN's, as it was by 1.5 to 2 eV in our tests of three dioxides.", "With spin–orbit coupling a gap in r²SCAN+rVV10 is usually too narrow, so it needn't be nearer the real one than the gap without.", "r²SCAN+rVV10 can choose the wrong magnetic order, or give one to a crystal that really has none."], "caution": "The crystal's structure or ground state is in some doubt; see the notes after the results.", "structure": {"cell": {"a": 5.352, "c": 6.996}, "sites": [["Li", "2d", "1/3", "2/3", 0.0861], ["Pb", "2d", "1/3", "2/3", 0.6476], ["Np", "1a", 0, 0, 0], ["O", "6g", 0.012, 0.3259, 0.8353]], "relaxed_in": "r²SCAN+rVV10", "starting_structure": "a calculated one from the Alexandria database"}, "values": {"mean_charges_e": {"Li": 0.9, "Pb": 1.28, "Np": 2.82, "O": -1.2}, "mean_basin_volumes_Å3": {"Li": 3.1, "Pb": 28.2, "Np": 13.9, "O": 15.7}}, "ground_state": {"method": "r²SCAN+rVV10", "program": "our DFT code", "energy_above_hull_meV_per_atom": 63, "magnetic_order": "ferromagnetic", "kind_of_order_is_decided_in_this_method": false}, "notes_on_the_results": {"notes": ["The remaining notes are on the crystal's structure and ground state.", "The magnetic order is undecided, since the lowest states are too close to rank with confidence.", "The gap depends on the order: in r²SCAN+rVV10 and on the same k-points, another state, with opposed spins and no net moment, has a gap that is 0.06 eV wider."]}, "run_times": {"this_property": ["Our DFT code, r²SCAN+rVV10 single point with Bader charges (11 atoms, 294 k-points, spin-polarised): 28 s on 16 vCPUs (Intel Xeon)."]}}